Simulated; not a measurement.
{"material": "amorphous Co₈₉Zr₁₁", "nominal_atomic_percent": {"Co": 89.0, "Zr": 11.0}, "how_its_cells_were_made": "The learned potential PET-OMat-S 1.0 cooled 4 melts of about 100 atoms (starting temperature 1800 to 1900 K) at 14 to 45 K/ps, with its pressure corrected to DFT's, to 45% of their starting temperature, and then to 300 K in a few ps. VASP, in r²SCAN at one k-point, with collinear spin from a ferromagnetic start, then relaxed each glass's atoms and volume at 0 K. So fast a quench leaves more disorder than a real glass has, and the composition may really crystallise or unmix.", "cell": "Number 3 of 4. One cell's values scatter about the glass's.", "atoms_in_the_cell": {"Co": 88, "Zr": 11}, "structure": {"method": "A learned potential's quench, relaxed in r²SCAN by VASP.", "cubic_cell_side_angstrom": 10.62, "positions_angstrom": {"Co": [[1.96, 3.41, 5.28], [0.57, 1.6, 5.21], [1.39, 5.08, 0.93], [0.56, 2.59, 0.5], [9.95, 3.99, 4.89], [0.85, 1.47, 3.02], [0.15, 8.24, 3.9], [6.97, 1.05, 7.33], [2.51, 10.57, 9.1], [7.89, 0.02, 2.76], [1.52, 1.98, 8.91], [7.2, 0.48, 4.86], [6.79, 1.54, 9.57], [0.24, 2.85, 7.15], [1.95, 6.79, 7.58], [7.05, 9.77, 8.88], [5.63, 2.7, 3.95], [10.26, 6.66, 5.63], [4.45, 9.06, 1.97], [9.17, 1.55, 6.17], [6.03, 7.62, 8.1], [5.14, 8.62, 10.26], [0.51, 0.28, 7.36], [0.67, 9.85, 2.12], [8.12, 5.81, 5.32], [3.76, 4.06, 3.79], [2.07, 7.61, 5.25], [10.35, 8.63, 0.02], [8.36, 3.21, 8.28], [4.48, 5.53, 7.66], [7.72, 7.88, 10.14], [7.75, 5.72, 1.26], [6.1, 7.46, 1.51], [0.04, 8.75, 6.4], [2.81, 3.16, 10.44], [2.04, 0.98, 0.78], [2.08, 3.19, 2.28], [7.05, 6.54, 3.41], [4.28, 3.33, 6.16], [6.49, 9.36, 6.24], [1.08, 8.81, 8.69], [4.23, 2.45, 2.01], [0.24, 0.23, 10.02], [7.74, 4.25, 3.49], [8.45, 8.3, 4.84], [3.2, 5.5, 5.75], [8.88, 2.09, 3.79], [2.38, 9.31, 6.89], [5.42, 0.5, 3.03], [9.38, 9.2, 8.64], [1.48, 10.13, 4.76], [9.71, 0.94, 1.69], [8.23, 7.58, 7.18], [5.17, 1.22, 5.8], [4.15, 7.64, 6.56], [2.27, 9.16, 0.41], [9.43, 6.2, 3.37], [5.85, 3.52, 8.25], [6.81, 5.45, 7.34], [10.26, 6.93, 8.31], [8.2, 5.86, 9.18], [2.6, 3.85, 7.76], [2.39, 8.41, 3.01], [0.78, 7.31, 1.73], [9.72, 10.43, 4.27], [0.91, 5.05, 6.56], [3.46, 7.81, 8.98], [2.63, 1.28, 6.63], [8.54, 10.45, 0.01], [9.77, 6.34, 0.31], [3.29, 1.68, 4.28], [8.68, 9.99, 6.59], [6.59, 9.82, 1.03], [6.2, 7.2, 5.6], [9.09, 2.23, 10.37], [4.11, 2.02, 8.42], [5.68, 4.98, 4.95], [2.99, 5.36, 9.57], [6.4, 8.88, 3.56], [3.68, 4.81, 1.4], [7.48, 3.96, 10.37], [2.92, 0.12, 2.62], [5.13, 3.25, 10.5], [9.26, 5.0, 7.15], [9.11, 0.96, 8.48], [1.39, 6.95, 10.04], [3.27, 7.06, 0.98], [5.8, 4.58, 2.2]], "Zr": [[0.22, 4.46, 9.32], [8.74, 8.38, 2.04], [7.31, 3.22, 5.87], [5.51, 5.9, 10.14], [1.41, 5.55, 3.63], [4.53, 0.58, 0.21], [9.76, 4.02, 1.91], [4.14, 9.63, 4.8], [7.06, 2.15, 1.64], [4.37, 6.73, 3.49], [4.69, 10.1, 7.88]]}}, "density": {"method": "The volume that VASP's r²SCAN gave after the learned potential's quench.", "known_error": "Against 31 measured amorphous metals it was 3% high on average, and its root-mean-square error in a change was 9%.", "g_per_cm3": 8.58}}